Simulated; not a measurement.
{"formula": "Ti2MnCo", "space_group": "P4/mmm", "property": "plasma frequency and Fermi velocity", "method": {"name": "r²SCAN", "program": "The DFT code and BoltzTraP2 26.3.1", "known_error": "In our tests on 28 metals, its plasma frequencies missed the measured ones by 13% in the median and were mostly too high, most of all in the magnets Fe and FeSn, at 1.7 and 2.6 times the measured."}, "notes": ["BoltzTraP2 interpolated the bands from 336 irreducible k-points. The sums over the Fermi surface are at 300 K, without spin–orbit coupling. The plasma frequency is Drude's, unscreened. All electrons are taken to have one mean free path λ, which isn't calculated. Correlations that make electrons heavier are left out.", "These are the figures of the magnetic order that is given, and can change much with that order.", "The remaining notes are on the crystal's structure and ground state.", "r²SCAN puts the magnetic metals Cr, Fe and Co too low in energy beside many of their compounds, so one that has been made can seem unstable, most of all where that element is among its competing phases.", "r²SCAN can give a metal moments that are too large, or that the real one lacks, and can choose the wrong order."], "values": {"plasma_frequency_eV": 4.13, "rms_fermi_velocity_1e5_m_per_s": 4.58, "resistivity_times_mean_free_path_1e-16_ohm_m2": 14.5, "lowest_plasma_frequency_eV": 3.92, "highest_plasma_frequency_eV": 4.5, "resistivity_times_mean_free_path_along_best_axis_1e-16_ohm_m2": 12.2, "resistivity_times_mean_free_path_along_worst_axis_1e-16_ohm_m2": 16.1, "spin_polarisation_of_current_percent": 12}, "structure": {"cell": {"a": 4.173, "c": 2.983}, "sites": [["Ti", "2e", 0, 0.5, 0.5], ["Mn", "1a", 0, 0, 0], ["Co", "1c", 0.5, 0.5, 0]], "relaxed_in": "r²SCAN", "starting_structure": "a calculated one from the Open Quantum Materials Database"}, "ground_state": {"method": "r²SCAN", "program": "dft", "energy_above_hull_meV_per_atom": 23, "magnetic_order": "ferromagnetic"}, "notes_on_the_results": {"notes": ["The plasma frequency is 3.92 eV in the ab plane and 4.50 along c, with a root mean square of 4.13.", "The resistivity times λ is 16.1 × 10⁻¹⁶ Ω m² in the ab plane and 12.2 along c, with a harmonic mean of 14.5.", "The mean plasma frequency is 3.08 eV for the majority spin and 2.74 eV for the minority spin, which add in squares. In these sums the two spins have 0.22 and 0.18 states per eV and atom, with root-mean-square velocities of 4.58 and 4.57 × 10⁵ m/s. With one relaxation time, the current's spin polarisation is 12%, in favour of the majority spin.", "The remaining notes are on the crystal's structure and ground state.", "The crystal lies 23 meV per atom above another structure of this formula, one from OQMD in space group P4/mmm too but with its atoms arranged differently."]}, "run_times": {"this_property": ["r²SCAN single point with band energies (4 atoms, 3,840 k-points, bands at 150 k-points, spin-polarised): 34 s on 4 vCPUs (Intel Xeon).", "r²SCAN single point with band energies, 2 runs (4 atoms, 3,840 k-points, spin-polarised): 9 s (bands at 336 k-points) and 10 s (bands at 320 k-points) on 16 vCPUs (AMD EPYC).", "BoltzTraP2, band interpolation and Boltzmann transport, 2 runs (4 atoms, 12 bands): 13 s (150 irreducible k-points) and 14 s (336 irreducible k-points) on 4 vCPUs (AMD EPYC).", "Together these used 9.1 vCPU-minutes."]}}